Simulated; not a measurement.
{"formula": "Nb4GaC3", "space_group": "P6_3/mmc", "property": "phonon-limited electrical resistivity", "method": {"name": "Harmonic phonons and their coupling to the electrons by linear response in r²SCAN, without spin–orbit coupling, and then the Boltzmann equation, whose result our own script scales to the converged plasma energy", "program": "dft", "known_error": "In our tests it gave 0.35 to 1.6 times the measured resistivities of 37 compounds, and typically 0.85 times."}, "notes": ["The mesh of phonons stands for a supercell 13 Å wide. The electrons' smearing of 0.4 eV, with which the phonons were calculated, can hide a weak charge-density wave. For the sums over the Fermi surface, the phonons and their coupling were interpolated onto a much denser mesh.", "The resistivity that is given without an axis is the inverse of the conductivity's mean over directions, the mean free path is a mean too, and the plasma energy a root mean square.", "In our tests on 20 superconductors, λ in r²SCAN was typically 1.5 times the value inferred from experiment."], "caution": "Some of these results are doubtful; see the notes after them.", "structure": {"cell": {"a": 3.153, "c": 23.933}, "sites": [["Nb", "4e", 0, 0, 0.1586], ["Nb", "4f", "1/3", "2/3", 0.0559], ["Ga", "2c", "1/3", "2/3", 0.25], ["C", "2a", 0, 0, 0], ["C", "4f", "1/3", "2/3", 0.6096]], "relaxed_in": "r²SCAN", "starting_structure": "a calculated one, made by putting other elements into a structure from the Materials Project or the Crystallography Open Database and relaxing it with the learned potential PET-OMat"}, "values": {"resistivity_300K_microohm_cm": 35, "resistivity_by_axis_300K_microohm_cm": {"a": 30, "c": 58}, "resistivity_rise_300K_percent_per_K": 0.43, "resistivity_77K_microohm_cm": 3.6, "resistivity_of_8nm_wire_along_best_of_three_axes_300K_microohm_cm": 47, "current_weighted_mean_free_path_300K_nm": 5.7, "drude_lifetime_300K_fs": 11, "electronic_thermal_conductivity_by_wiedemann_franz_300K_W_per_m_K": 21, "plasma_energy_eV": 3.5, "plasma_energy_by_axis_eV": {"a": 3.8, "c": 2.7}, "root_mean_square_fermi_speed_1e6_m_per_s": 0.46, "states_of_both_spins_at_fermi_level_per_eV_per_atom": 0.28, "electron_phonon_coupling_lambda": 0.41, "transport_electron_phonon_coupling": 0.43, "phonon_energy_below_which_half_of_the_transport_coupling_lies_meV": 25, "phonon_energy_below_which_half_of_the_resistivity_at_77K_lies_meV": 20}, "ground_state": {"method": "r²SCAN", "program": "dft", "energy_above_hull_meV_per_atom": 0, "magnetic_order": "none"}, "notes_on_the_results": {"notes": ["In μΩ cm, the resistivity is 1207 times the transport coupling, λ_tr, over the square of the plasma energy in eV, times 0.84 for how fully 300 K excites the phonons, and times 1.00 for the rest: the current favours the states that scatter least, and the bands change within kT of the Fermi level. The rise with temperature and the value at 77 K are by Ziman's formula, which at 77 K lay 10 to 80% above the full Boltzmann equation in our tests.", "The wire is a square one along a, the best of three directions at right angles, whose walls scatter every electron diffusely. Wires in other directions may differ: in our two tests on cubic metals, they gave up to 7% more in NiAl, and about twice as much in ReO₃.", "The mean free path isn't scaled to the converged plasma energy, and its convergence with the mesh for the Fermi surface wasn't checked. With an eighth of the points on the mesh for the Fermi surface, the resistivity comes out within 1%, and the wire's differs by under 1%. The full mesh's density of states is within 3% of the converged one. The phonons' own mesh wasn't refined. At q = (0, 0, 0.5) and q = (0.5, 0, 0.5) in the reciprocal axes of the cell that is given, where a distortion would double the primitive cell, the phonons are merely interpolated, so an instability there could be missed."]}, "run_times": {"this_property": ["r²SCAN single point, 2 runs (16 atoms): 4 s (49 k-points) and 25 s (768 k-points) on 4 vCPUs.", "r²SCAN relaxation (16 atoms, 288 k-points, 4 steps): 43 s on 4 vCPUs (Intel Xeon Platinum 8375C).", "r²SCAN DFPT electron–phonon coupling with its ground state, Boltzmann resistivity and Eliashberg equations (16 atoms, 432 k-points, 16-point q-mesh, 8,192-point fine k- and q-mesh): 79 min on 60 vCPUs (Intel Xeon).", "Together these used 79 vCPU-hours."]}}